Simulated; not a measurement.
{"formula": "Cs2NaYF6", "space_group": "Fm-3m", "property": "elastic stiffness", "method": {"name": "r²SCAN, from the stresses under strains of about 1% with the atoms relaxed, at 0 K", "program": "dft", "known_error": "In our tests of r²SCAN on semiconductors and insulators without moments, the bulk modulus was typically 6% from the measured one (167 crystals), and the shear modulus 4%, mostly too high (57)."}, "notes": ["The constants are the independent ones, in Voigt's notation.", "The first three moduli are a polycrystal's, as Hill's means of Reuss's and Voigt's bounds, and they give the sound speeds and the Debye temperature. The hydrostatic bulk modulus is a single crystal's, in the limit of zero pressure. The minimum conductivity is Cahill's estimate of what vibrations alone would carry in the same solid fully disordered, at high temperature, and isn't the crystal's.", "An elastically stable crystal can still have unstable vibrations.", "The remaining notes are on the crystal's structure and ground state.", "The gap of a halide in r²SCAN is typically 25 to 35% too narrow, by our tests."], "structure": {"cell": {"a": 9.025}, "sites": [["Cs", "8c", 0.25, 0.25, 0.25], ["Na", "4a", 0, 0, 0], ["Y", "4b", 0.5, 0.5, 0.5], ["F", "24e", 0.2589, 0, 0]], "relaxed_in": "r²SCAN", "starting_structure": "a calculated one from the Materials Project"}, "values": {"bulk_modulus_GPa": 38.2, "shear_modulus_GPa": 20.9, "young_modulus_GPa": 53.0, "poisson_ratio": 0.27, "elastically_stable": true, "elastic_constants_GPa": {"C11": 65.3, "C12": 24.6, "C44": 21.2}, "density_g_per_cm3": 4.44, "hydrostatic_bulk_modulus_GPa": 38.2, "bulk_modulus_bounds_GPa": [38.2, 38.2], "shear_modulus_bounds_GPa": [20.9, 20.9], "universal_anisotropy_index": 0.0, "bulk_over_shear_modulus": 1.83, "young_moduli_along_x_y_z_GPa": [51.8, 51.8, 51.8], "linear_compressibilities_along_x_y_z_per_TPa": [8.73, 8.73, 8.73], "longitudinal_sound_speed_km_per_s": 3.86, "transverse_sound_speed_km_per_s": 2.17, "mean_sound_speed_km_per_s": 2.41, "debye_temperature_K": 272, "minimum_lattice_thermal_conductivity_W_per_m_K": 0.65}, "ground_state": {"method": "r²SCAN", "program": "dft", "energy_above_hull_meV_per_atom": 0, "magnetic_order": "none"}, "run_times": {"this_property": ["r²SCAN relaxation in a fixed cell for the elastic constants, 3 runs (10 atoms, 5×5×5 k-mesh): from 9 s (2 steps) to 23 s (3 steps) on 4 vCPUs (AMD EPYC), summing to 50 s."]}}